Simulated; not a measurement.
{"material": "amorphous As₃₀Sb₂₄Te₂₆Se₂₀", "nominal_atomic_percent": {"As": 30.0, "Sb": 24.0, "Se": 20.0, "Te": 26.0}, "how_its_cells_were_made": "A learned potential (a NEP) cooled 6 melts of about 100 atoms (starting temperature 1200 K) at 0.7 K/ps, under 0.3 GPa, and another, PET-MAD, annealed them. VASP, in r²SCAN+rVV10 without spin, then relaxed each glass's atoms and volume at 0 K. The melts were cooled under a load, which was chosen to bring six trial glasses near their measured densities. So fast a quench leaves more disorder than a real glass has, and the composition may really crystallise or unmix.", "cell": "Number 2 of 6. One cell's values scatter about the glass's.", "atoms_in_the_cell": {"As": 30, "Sb": 24, "Se": 20, "Te": 26}, "structure": {"method": "A learned potential's quench, last relaxed in r²SCAN+rVV10 by our DFT code.", "cubic_cell_side_angstrom": 14.696, "positions_angstrom": {"As": [[9.81, 9.08, 13.38], [9.06, 1.17, 3.26], [8.22, 14.52, 12.29], [2.56, 8.81, 12.74], [7.35, 4.64, 7.59], [9.11, 11.39, 12.76], [9.69, 2.81, 10.25], [13.56, 9.53, 11.32], [4.15, 9.51, 9.74], [10.58, 11.8, 10.82], [8.3, 8.0, 11.63], [11.38, 6.28, 9.79], [3.73, 10.99, 13.37], [5.44, 10.47, 6.11], [11.02, 5.63, 7.42], [0.51, 7.11, 3.33], [7.04, 1.37, 4.7], [7.08, 11.12, 0.37], [12.77, 4.33, 10.35], [1.9, 9.17, 8.75], [7.98, 2.3, 11.98], [5.5, 6.7, 5.43], [2.4, 5.5, 3.6], [8.1, 8.84, 0.51], [10.89, 12.9, 4.57], [3.04, 6.93, 5.5], [12.14, 7.61, 4.14], [9.69, 7.66, 4.48], [13.67, 14.46, 6.69], [10.16, 14.28, 10.75]], "Sb": [[6.39, 7.69, 13.43], [13.3, 6.65, 6.4], [4.27, 13.65, 3.7], [2.45, 14.08, 1.43], [3.95, 0.24, 7.81], [0.26, 3.05, 0.27], [4.03, 14.27, 12.36], [0.71, 2.93, 7.49], [0.18, 13.24, 3.2], [9.91, 12.93, 2.06], [12.55, 0.28, 4.27], [5.02, 3.48, 14.47], [12.16, 5.11, 3.13], [8.08, 5.44, 2.03], [3.87, 6.8, 1.75], [11.06, 3.85, 13.98], [9.48, 13.99, 6.63], [1.77, 11.47, 7.31], [5.29, 3.31, 6.37], [11.51, 10.71, 6.66], [6.06, 2.24, 10.13], [12.77, 11.93, 12.33], [13.95, 1.29, 11.57], [13.49, 10.7, 1.07]], "Se": [[12.44, 2.44, 1.0], [0.81, 0.86, 13.59], [1.56, 11.7, 13.99], [13.31, 13.3, 1.07], [9.43, 5.16, 10.75], [14.14, 5.9, 1.55], [9.15, 5.3, 4.46], [3.77, 12.46, 8.64], [2.05, 1.31, 9.24], [12.02, 13.07, 7.79], [7.5, 12.01, 2.6], [6.96, 13.88, 5.62], [8.37, 2.5, 8.16], [14.06, 4.51, 5.16], [5.14, 14.43, 14.56], [5.4, 1.17, 2.96], [14.35, 10.7, 3.57], [7.01, 5.08, 13.77], [3.75, 7.53, 11.08], [3.15, 10.46, 5.33]], "Te": [[4.66, 10.42, 1.08], [6.35, 13.62, 10.68], [1.55, 1.92, 2.52], [0.38, 5.05, 9.34], [8.9, 11.3, 7.51], [13.07, 9.29, 8.77], [10.56, 2.26, 5.07], [7.07, 10.36, 11.44], [10.77, 10.24, 1.69], [13.29, 5.22, 12.76], [1.88, 8.75, 1.81], [3.26, 5.14, 7.4], [2.37, 0.08, 5.5], [14.36, 13.42, 10.55], [11.46, 0.54, 12.86], [5.44, 4.52, 3.81], [5.7, 8.5, 7.9], [10.56, 6.28, 0.78], [3.87, 2.56, 11.99], [9.62, 7.82, 7.09], [2.9, 5.31, 14.23], [12.8, 1.81, 8.09], [6.23, 8.9, 4.1], [8.45, 2.73, 1.24], [1.34, 10.48, 11.02], [6.01, 5.03, 9.82]]}}, "density": {"method": "The volume that VASP's r²SCAN+rVV10 gave after the learned potential's quench.", "known_error": "It was about 4% under the measured density in 32 chalcogenide glasses and films.", "g_per_cm3": 5.27}, "thermal_conductivity": {"method": "Calculated by the harmonic theory of Allen and Feldman, in r²SCAN+rVV10 without spin, by our plane-wave PAW DFT code. That relaxed the cell's atoms again at its volume, to 0.003 eV/Å, and found its force constants by perturbation theory, at 300 eV and Γ. They were interpolated to 4×4×4 wavevectors, with the long-ranged forces of the Born charges. A mode's diffusivity sums its couplings to the others by the heat flux, and we gave that sum's delta function a Gaussian's standard deviation of 0.32 meV, which is four spacings of the lower half of the modes. The modes have Bose–Einstein statistics, and the structure is frozen at every temperature. Anharmonicity, the long free paths of sound waves, any electrons' heat and a film's interfaces are left out.", "known_error": "It usually reads low, and it failed its check on changes. For about 35 chalcogenide glasses and films at room temperature, it gave a median of about 0.75 of the measured value, and 0.6 to 1.15 for eight in ten. Most bulk selenides read about 0.7, as did Ge₂Sb₂Te₅, the best-measured film, while one laboratory's films and two Te-rich glasses mostly read high. It followed the changes among bulk Ge–Ga–Se glasses, but among like tellurides it did worse than assuming none. Other temperatures are unchecked, and many such glasses soften or crystallise below 600 K.", "at_300_k_w_per_m_k": 0.139, "along_x_y_and_z_at_300_k_w_per_m_k": [0.16, 0.124, 0.132], "by_temperature_w_per_m_k": {"100 K": 0.13, "150 K": 0.135, "200 K": 0.137, "250 K": 0.138, "300 K": 0.139, "400 K": 0.139, "500 K": 0.14, "600 K": 0.14}}, "dielectric_response": {"method": "Perturbation theory in r²SCAN+rVV10 by our DFT code, on one shifted k-point, with the ions' part from the harmonic modes at Γ. One soft mode can dominate that part in a cell.", "known_error": "These weren't checked against measurements, and defect levels in a quenched cell's gap can inflate them. In 99 chalcogenide cells the electronic constant was a median 6% above that of a method in VASP, and the static one 9%. In this cell, the program warned that the k-points may be too few for this response.", "electronic_dielectric_constant": 14.2, "static_dielectric_constant": 28.8, "mean_born_charges_e": {"As": 0.37, "Sb": 2.59, "Se": -2.06, "Te": -1.24}}, "run_times": ["r²SCAN+rVV10 relaxation, perturbation theory with a field and Allen–Feldman sums in our DFT code (100 atoms): 1,312 s on 16 vCPUs (AMD EPYC)."]}